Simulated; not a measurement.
{"formula": "Sc4CoNi2Au", "space_group": "R-3m", "property": "Bader charges", "method": {"name": "r²SCAN, with Bader's analysis of the density", "program": "our DFT code", "known_error": "In our tests on over 100 crystals, our DFT code's and VASP's mean charges of an element differed by 0.01 e in the median, and by about 0.3 e at most, in perchlorates, where our DFT code's match a calculation with all the electrons."}, "notes": ["Sites are numbered by element in the order of the structure's list, and are given only where an element's atoms differ by 0.05 e or more.", "A Bader charge is not an oxidation state: in a salt it's usually smaller, and in an alloy it also counts how the atoms share the space.", "Our own script averages the atoms' charges, and gives any maximum of the density on a bond between two like atoms of a non-metal or metalloid to those atoms.", "Electrons between the atoms, as in an electride, count as an atom's unless the density has a maximum there.", "The values leave out spin–orbit coupling.", "The remaining notes are on the crystal's structure and ground state.", "r²SCAN puts the magnetic metals Cr, Fe and Co too low in energy beside many of their compounds, so one that has been made can seem unstable, most of all where that element is among its competing phases.", "r²SCAN can give a metal moments that are too large, or that the real one lacks, and can choose the wrong order."], "values": {"mean_charges_e": {"Sc": 1.52, "Co": -1.44, "Ni": -1.37, "Au": -1.9}, "charges_of_unlike_sites_e": {"Sc1": 1.56, "Sc2": 1.49}, "mean_basin_volumes_Å3": {"Sc": 10.9, "Co": 20.9, "Ni": 20.7, "Au": 27.7}}, "structure": {"cell": {"a": 4.545, "c": 22.425}, "sites": [["Sc", "6c", 0, 0, 0.1198], ["Sc", "6c", 0, 0, 0.3712], ["Co", "3a", 0, 0, 0], ["Ni", "6c", 0, 0, 0.253], ["Au", "3b", 0, 0, 0.5]], "relaxed_in": "r²SCAN", "starting_structure": "a calculated one from the Alexandria database"}, "ground_state": {"method": "r²SCAN", "program": "our DFT code", "energy_above_hull_meV_per_atom": 31, "magnetic_order": "antiferromagnetic"}, "run_times": {"this_property": ["Our DFT code, r²SCAN single point with Bader charges (16 atoms, 432 k-points, spin-polarised): 40 s on 16 vCPUs (AMD EPYC)."]}}